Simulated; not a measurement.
{"material": "monolayer HfS₂ on Pb(111)", "family": "contacts to monolayer semiconductors", "design": {"channel": "HfS2", "contact": "Pb", "face": null}, "system": "monolayer HfS₂ on Pb(111)", "channel": "HfS₂", "contact": "Pb", "contact_structure": "fcc", "contact_face": "(111)", "method": "One unstrained sheet on a slab of the contact, relaxed in r²SCAN+rVV10 by our DFT code, with 0.1 eV of Gaussian smearing, from a structure that the learned potential PET-MAD had chosen and relaxed. The free sheet's HSE06 band edges, with spin–orbit shifts from r²SCAN in VASP, are placed by the electrostatic potential at the sheet's innermost atoms. The values are the cells' weighted mean.", "check_against_measurements": {"summary": "Against published spectra of 18 monolayers on clean conductors (such as those of Bruix et al.), hole barriers were 0.20 eV off (root mean square, and 0.64 at worst), and the change from one channel to another 0.13 eV off, while three monolayer transistors' electron barriers (Xing et al. and Liu et al.) were 0.16 to 0.63 eV under the calculated ones. The change from one contact to another is much less sure: in those spectra it was 0.23 eV off, no better than predicting no change (0.20), and in devices, mostly of thicker flakes that were calculated as one sheet, it was 0.34 eV off against 0.42, a gain that rests on one laboratory's series, with only 5 of 14 large calculated changes measured at half their size or more. One more measured contact gave no result, as its relaxation didn't settle. A later comparison, with one spectrum each of MoSSe, WSSe, PtTe₂, phosphorene, arsenene and PbI₂ (such as that of Sakano et al.), was worse: their hole barriers were 0.38 eV off (0.73 for phosphorene), and a change of channel 0.41 eV, against 0.73 for predicting none. Beyond those, only the dichalcogenides of Mo and W, PtSe₂, InSe and GaSe were compared. The other properties, the metallic compounds and most of the other contacts weren't.", "properties": {"electron barrier": {"bar": "missed, with an error of 0.23 eV in a change of contact in spectra, against 0.20 for predicting no change, though it met the bar in devices and, over all the spectra, for a change of channel", "least_change_taken_as_resolved": "0.45 eV"}, "hole barrier": {"bar": "missed, with an error of 0.23 eV in a change of contact in spectra, against 0.20 for predicting no change, though it met the bar in devices and, over all the spectra, for a change of channel", "least_change_taken_as_resolved": "0.45 eV"}}, "failed": {"a barrier's change between two contacts, against spectra": "an error in a change of 0.23 eV, against a bar of 0.40 and 0.20 for predicting no change, though it beat that against devices"}}, "limits": "This is an ideal, clean and static contact to an undoped sheet, unlike a metal that is evaporated straight onto one. The free sheet's edges are moved rigidly, which leaves out the contact's screening of the gap and the mixing of their states. Barriers read from transistors can be far lower. Only pure Fe, Co and Ni have spin, and no charge density wave is looked for, though a contact's free top layer can relax into one. The sheet can shift one thin slab's work function by up to about 0.3 eV.", "definitions": "The electron barrier is the sheet's conduction edge less the Fermi level, and the hole barrier the Fermi level less its valence edge. The spacing is between the two facing planes of atoms. The work of separation parts the two without letting either relax.", "free_sheet": {"structure": "1T", "lattice_A": [3.633, 3.633], "ionisation_energy_eV": 6.946, "electron_affinity_eV": 4.893}, "values": {"electron_barrier_eV": 0.25, "hole_barrier_eV": 1.803, "work_function_of_slab_underside_eV": 3.837, "vacuum_level_change_on_adding_sheet_eV": 1.236, "rigid_work_of_separation_J_per_m2": 0.482, "spacing_between_outer_planes_A": 3.116}, "cells": [{"contact_thickness": "4 planes", "contact_strains": [-0.0035, -0.0035], "area_A2": 137.18, "weight": 0.5, "values": {"electron_barrier_eV": 0.253, "hole_barrier_eV": 1.8, "work_function_of_slab_underside_eV": 3.999, "vacuum_level_change_on_adding_sheet_eV": 1.091, "rigid_work_of_separation_J_per_m2": 0.437, "spacing_between_outer_planes_A": 3.183}, "largest_force_eV_per_A": 0.013, "structure_from_learned_potential": {"cell_A": [[0.0, 12.586, 0.0], [-10.9, -6.293, 0.0], [0.0, 0.0, 28.71]], "symbols": ["Hf", "S", "S", "Hf", "S", "S", "Hf", "S", "S", "Hf", "S", "S", "Hf", "S", "S", "Hf", "S", "S", "Hf", "S", "S", "Hf", "S", "S", "Hf", "S", "S", "Hf", "S", "S", "Hf", "S", "S", "Hf", "S", "S", "Pb", "Pb", "Pb", "Pb", "Pb", "Pb", "Pb", "Pb", "Pb", "Pb", "Pb", "Pb", "Pb", "Pb", "Pb", "Pb", "Pb", "Pb", "Pb", "Pb", "Pb", "Pb", "Pb", "Pb", "Pb", "Pb", "Pb", "Pb", "Pb", "Pb", "Pb", "Pb", "Pb", "Pb", "Pb", "Pb", "Pb", "Pb", "Pb", "Pb", "Pb", "Pb", "Pb", "Pb", "Pb", "Pb", "Pb", "Pb", "Pb", "Pb", "Pb", "Pb"], "positions_A": [[-19.03, 1.342, 20.282], [-19.03, 3.439, 21.704], [-17.216, 2.384, 18.816], [-15.396, 1.34, 20.273], [-15.397, 3.436, 21.699], [-13.577, 2.388, 18.817], [-17.215, 4.484, 20.274], [-17.211, 6.578, 21.705], [-15.4, 5.537, 18.817], [-19.033, 7.629, 20.291], [-19.03, 9.73, 21.71], [-17.216, 8.682, 18.831], [-13.582, 4.488, 20.274], [-13.578, 6.581, 21.705], [-11.761, 5.534, 18.823], [-15.396, 7.63, 20.283], [-15.395, 9.727, 21.709], [-13.58, 8.68, 18.821], [-17.211, 10.779, 20.289], [-17.212, 12.881, 21.704], [-15.398, 11.823, 18.822], [-9.949, 4.489, 20.292], [-9.947, 6.588, 21.709], [-8.135, 5.531, 18.83], [-11.763, 7.634, 20.282], [-11.765, 9.729, 21.709], [-9.949, 8.681, 18.821], [-13.581, 10.777, 20.282], [-13.585, 12.875, 21.704], [-11.766, 11.826, 18.822], [-9.951, 10.779, 20.283], [-9.952, 12.874, 21.709], [-8.134, 11.828, 18.824], [-11.768, 13.925, 20.284], [-11.77, 16.023, 21.706], [-9.946, 14.972, 18.832], [-0.005, -0.004, 15.632], [-0.84, 3.392, 15.61], [-3.348, 0.981, 15.627], [-5.861, -1.437, 15.602], [-8.399, -3.868, 15.625], [-1.664, 6.772, 15.625], [-4.192, 4.37, 15.63], [-6.705, 1.949, 15.658], [-9.212, -0.481, 15.633], [-2.502, 10.156, 15.603], [-5.043, 7.75, 15.6], [-7.551, 5.326, 15.656], [-10.048, 2.908, 15.661], [-9.502, 4.841, 12.836], [-10.341, -4.357, 12.836], [-1.956, -0.484, 12.836], [-4.472, 9.682, 12.836], [-6.987, 7.261, 12.836], [-0.28, 5.325, 12.836], [-2.795, 2.904, 12.836], [-5.31, 0.484, 12.836], [-7.825, -1.936, 12.836], [-1.118, 8.713, 12.836], [-3.633, 6.293, 12.836], [-6.149, 3.873, 12.836], [-8.664, 1.452, 12.836], [-8.105, 3.388, 9.763], [-8.943, 6.777, 9.763], [-0.559, 10.65, 9.763], [-3.074, 8.229, 9.763], [-5.59, 5.809, 9.763], [-9.782, -2.42, 9.763], [-1.397, 1.452, 9.763], [-3.913, -0.968, 9.763], [-6.428, -3.388, 9.763], [-10.62, 0.968, 9.763], [-2.236, 4.841, 9.763], [-4.751, 2.42, 9.763], [-7.266, 0.0, 9.763], [-6.708, 1.936, 7.0], [-7.546, 5.325, 7.0], [-10.061, 2.904, 7.0], [-1.677, 6.777, 7.0], [-4.192, 4.357, 7.0], [-8.384, -3.873, 7.0], [0.0, 0.0, 7.0], [-2.515, 10.166, 7.0], [-5.031, 7.745, 7.0], [-9.223, -0.484, 7.0], [-0.838, 3.388, 7.0], [-3.354, 0.968, 7.0], [-5.869, -1.452, 7.0]]}, "structure_after_dft": {"cell_A": [[0.0, 12.586, 0.0], [-10.9, -6.293, 0.0], [0.0, 0.0, 28.71]], "symbols": ["Hf", "S", "S", "Hf", "S", "S", "Hf", "S", "S", "Hf", "S", "S", "Hf", "S", "S", "Hf", "S", "S", "Hf", "S", "S", "Hf", "S", "S", "Hf", "S", "S", "Hf", "S", "S", "Hf", "S", "S", "Hf", "S", "S", "Pb", "Pb", "Pb", "Pb", "Pb", "Pb", "Pb", "Pb", "Pb", "Pb", "Pb", "Pb", "Pb", "Pb", "Pb", "Pb", "Pb", "Pb", "Pb", "Pb", "Pb", "Pb", "Pb", "Pb", "Pb", "Pb", "Pb", "Pb", "Pb", "Pb", "Pb", "Pb", "Pb", "Pb", "Pb", "Pb", "Pb", "Pb", "Pb", "Pb", "Pb", "Pb", "Pb", "Pb", "Pb", "Pb", "Pb", "Pb", "Pb", "Pb", "Pb", "Pb"], "positions_A": [[-19.028, 1.344, 20.265], [-19.026, 3.442, 21.689], [-17.217, 2.39, 18.786], [-15.396, 1.343, 20.254], [-15.396, 3.438, 21.683], [-13.575, 2.386, 18.788], [-17.21, 4.487, 20.255], [-17.207, 6.579, 21.694], [-15.393, 5.542, 18.788], [-19.028, 7.632, 20.28], [-19.028, 9.732, 21.704], [-17.215, 8.686, 18.809], [-13.58, 4.487, 20.256], [-13.577, 6.582, 21.689], [-11.755, 5.535, 18.797], [-15.393, 7.633, 20.266], [-15.39, 9.73, 21.695], [-13.578, 8.683, 18.792], [-17.21, 10.783, 20.278], [-17.209, 12.886, 21.692], [-15.4, 11.823, 18.795], [-9.948, 4.488, 20.28], [-9.946, 6.592, 21.695], [-8.131, 5.533, 18.808], [-11.763, 7.635, 20.264], [-11.763, 9.732, 21.691], [-9.947, 8.684, 18.792], [-13.578, 10.781, 20.263], [-13.584, 12.879, 21.689], [-11.762, 11.829, 18.793], [-9.945, 10.78, 20.264], [-9.95, 12.874, 21.696], [-8.132, 11.837, 18.796], [-11.765, 13.926, 20.267], [-11.77, 16.024, 21.694], [-9.942, 14.976, 18.81], [-0.004, -0.002, 15.614], [-0.838, 3.389, 15.602], [-3.341, 0.973, 15.605], [-5.86, -1.444, 15.609], [-8.394, -3.864, 15.606], [-1.677, 6.763, 15.607], [-4.191, 4.36, 15.612], [-6.697, 1.944, 15.626], [-9.218, -0.486, 15.614], [-2.51, 10.156, 15.61], [-5.04, 7.744, 15.608], [-7.558, 5.329, 15.626], [-10.06, 2.892, 15.628], [-9.502, 4.841, 12.81], [-10.341, -4.357, 12.81], [-1.956, -0.484, 12.81], [-4.472, 9.682, 12.81], [-6.987, 7.261, 12.81], [-0.28, 5.325, 12.81], [-2.795, 2.904, 12.81], [-5.31, 0.484, 12.81], [-7.825, -1.936, 12.81], [-1.118, 8.713, 12.81], [-3.633, 6.293, 12.81], [-6.149, 3.873, 12.81], [-8.664, 1.452, 12.81], [-8.105, 3.388, 9.815], [-8.943, 6.777, 9.815], [-0.559, 10.65, 9.815], [-3.074, 8.229, 9.815], [-5.59, 5.809, 9.815], [-9.782, -2.42, 9.815], [-1.397, 1.452, 9.815], [-3.913, -0.968, 9.815], [-6.428, -3.388, 9.815], [-10.62, 0.968, 9.815], [-2.236, 4.841, 9.815], [-4.751, 2.42, 9.815], [-7.266, 0.0, 9.815], [-6.708, 1.936, 7.045], [-7.546, 5.325, 7.045], [-10.061, 2.904, 7.045], [-1.677, 6.777, 7.045], [-4.192, 4.357, 7.045], [-8.384, -3.873, 7.045], [0.0, 0.0, 7.045], [-2.515, 10.166, 7.045], [-5.031, 7.745, 7.045], [-9.223, -0.484, 7.045], [-0.838, 3.388, 7.045], [-3.354, 0.968, 7.045], [-5.869, -1.452, 7.045]]}}, {"contact_thickness": "5 planes", "contact_strains": [-0.0035, -0.0035], "area_A2": 137.18, "weight": 0.5, "values": {"electron_barrier_eV": 0.247, "hole_barrier_eV": 1.807, "work_function_of_slab_underside_eV": 3.674, "vacuum_level_change_on_adding_sheet_eV": 1.382, "rigid_work_of_separation_J_per_m2": 0.528, "spacing_between_outer_planes_A": 3.048}, "largest_force_eV_per_A": 0.015, "structure_from_learned_potential": {"cell_A": [[0.0, 12.586, 0.0], [-10.9, -6.293, 0.0], [0.0, 0.0, 31.531]], "symbols": ["Hf", "S", "S", "Hf", "S", "S", "Hf", "S", "S", "Hf", "S", "S", "Hf", "S", "S", "Hf", "S", "S", "Hf", "S", "S", "Hf", "S", "S", "Hf", "S", "S", "Hf", "S", "S", "Hf", "S", "S", "Hf", "S", "S", "Pb", "Pb", "Pb", "Pb", "Pb", "Pb", "Pb", "Pb", "Pb", "Pb", "Pb", "Pb", "Pb", "Pb", "Pb", "Pb", "Pb", "Pb", "Pb", "Pb", "Pb", "Pb", "Pb", "Pb", "Pb", "Pb", "Pb", "Pb", "Pb", "Pb", "Pb", "Pb", "Pb", "Pb", "Pb", "Pb", "Pb", "Pb", "Pb", "Pb", "Pb", "Pb", "Pb", "Pb", "Pb", "Pb", "Pb", "Pb", "Pb", "Pb", "Pb", "Pb", "Pb", "Pb", "Pb", "Pb", "Pb", "Pb", "Pb", "Pb", "Pb", "Pb", "Pb", "Pb", "Pb"], "positions_A": [[-9.247, -2.725, 23.1], [-9.248, -0.631, 24.526], [-7.431, -1.678, 21.636], [-5.614, -2.721, 23.102], [-5.614, -0.624, 24.521], [-3.801, -1.684, 21.628], [-7.436, 0.42, 23.1], [-7.44, 2.516, 24.527], [-5.622, 1.473, 21.638], [-9.254, 3.566, 23.098], [-9.256, 5.664, 24.52], [-7.43, 4.616, 21.645], [-3.8, 0.418, 23.09], [-3.798, 2.511, 24.522], [-1.987, 1.47, 21.629], [-5.62, 3.564, 23.112], [-5.618, 5.664, 24.53], [-3.803, 4.615, 21.648], [-7.435, 6.718, 23.109], [-7.43, 8.815, 24.527], [-5.615, 7.758, 21.648], [-0.167, 0.42, 23.087], [-0.163, 2.511, 24.52], [1.657, 1.472, 21.634], [-1.98, 3.56, 23.102], [-1.978, 5.658, 24.528], [-0.167, 4.611, 21.636], [-3.796, 6.713, 23.114], [-3.794, 8.816, 24.523], [-1.984, 7.752, 21.639], [-0.164, 6.709, 23.102], [-0.17, 8.809, 24.52], [1.648, 7.758, 21.635], [-1.979, 9.861, 23.089], [-1.982, 11.956, 24.511], [-0.162, 10.906, 21.627], [0.015, -0.021, 18.46], [-0.821, 3.412, 18.499], [-3.331, 0.992, 18.476], [-5.885, -1.462, 18.492], [-8.392, -3.901, 18.496], [-1.686, 6.806, 18.508], [-4.173, 4.369, 18.54], [-6.675, 1.924, 18.499], [-9.219, -0.486, 18.467], [-2.541, 10.176, 18.47], [-5.048, 7.738, 18.534], [-7.526, 5.289, 18.526], [-10.052, 2.889, 18.488], [-9.502, 4.841, 15.678], [-10.341, -4.357, 15.678], [-1.956, -0.484, 15.678], [-4.472, 9.682, 15.678], [-6.987, 7.261, 15.678], [-0.28, 5.325, 15.678], [-2.795, 2.904, 15.678], [-5.31, 0.484, 15.678], [-7.825, -1.936, 15.678], [-1.118, 8.713, 15.678], [-3.633, 6.293, 15.678], [-6.149, 3.873, 15.678], [-8.664, 1.452, 15.678], [-8.105, 3.388, 12.752], [-8.943, 6.777, 12.752], [-0.559, 10.65, 12.752], [-3.074, 8.229, 12.752], [-5.59, 5.809, 12.752], [-9.782, -2.42, 12.752], [-1.397, 1.452, 12.752], [-3.913, -0.968, 12.752], [-6.428, -3.388, 12.752], [-10.62, 0.968, 12.752], [-2.236, 4.841, 12.752], [-4.751, 2.42, 12.752], [-7.266, 0.0, 12.752], [-6.708, 1.936, 9.777], [-7.546, 5.325, 9.777], [-10.061, 2.904, 9.777], [-1.677, 6.777, 9.777], [-4.192, 4.357, 9.777], [-8.384, -3.873, 9.777], [0.0, 0.0, 9.777], [-2.515, 10.166, 9.777], [-5.031, 7.745, 9.777], [-9.223, -0.484, 9.777], [-0.838, 3.388, 9.777], [-3.354, 0.968, 9.777], [-5.869, -1.452, 9.777], [-5.31, 0.484, 7.0], [-6.149, 3.873, 7.0], [-8.664, 1.452, 7.0], [-0.28, 5.325, 7.0], [-2.795, 2.904, 7.0], [-6.987, 7.261, 7.0], [-9.502, 4.841, 7.0], [-1.118, 8.713, 7.0], [-3.633, 6.293, 7.0], [-7.825, -1.936, 7.0], [-10.341, -4.357, 7.0], [-1.956, -0.484, 7.0], [-4.472, 9.682, 7.0]]}, "structure_after_dft": {"cell_A": [[0.0, 12.586, 0.0], [-10.9, -6.293, 0.0], [0.0, 0.0, 31.531]], "symbols": ["Hf", "S", "S", "Hf", "S", "S", "Hf", "S", "S", "Hf", "S", "S", "Hf", "S", "S", "Hf", "S", "S", "Hf", "S", "S", "Hf", "S", "S", "Hf", "S", "S", "Hf", "S", "S", "Hf", "S", "S", "Hf", "S", "S", "Pb", "Pb", "Pb", "Pb", "Pb", "Pb", "Pb", "Pb", "Pb", "Pb", "Pb", "Pb", "Pb", "Pb", "Pb", "Pb", "Pb", "Pb", "Pb", "Pb", "Pb", "Pb", "Pb", "Pb", "Pb", "Pb", "Pb", "Pb", "Pb", "Pb", "Pb", "Pb", "Pb", "Pb", "Pb", "Pb", "Pb", "Pb", "Pb", "Pb", "Pb", "Pb", "Pb", "Pb", "Pb", "Pb", "Pb", "Pb", "Pb", "Pb", "Pb", "Pb", "Pb", "Pb", "Pb", "Pb", "Pb", "Pb", "Pb", "Pb", "Pb", "Pb", "Pb", "Pb", "Pb"], "positions_A": [[-9.247, -2.724, 22.96], [-9.246, -0.629, 24.386], [-7.43, -1.676, 21.481], [-5.615, -2.721, 22.968], [-5.61, -0.622, 24.383], [-3.806, -1.679, 21.474], [-7.432, 0.42, 22.962], [-7.439, 2.514, 24.392], [-5.619, 1.481, 21.486], [-9.251, 3.566, 22.959], [-9.26, 5.663, 24.384], [-7.422, 4.617, 21.501], [-3.796, 0.42, 22.948], [-3.79, 2.509, 24.389], [-1.982, 1.479, 21.472], [-5.614, 3.564, 22.986], [-5.617, 5.665, 24.405], [-3.802, 4.622, 21.508], [-7.435, 6.715, 22.982], [-7.433, 8.819, 24.392], [-5.613, 7.757, 21.506], [-0.166, 0.42, 22.94], [-0.16, 2.51, 24.38], [1.666, 1.47, 21.482], [-1.976, 3.565, 22.967], [-1.972, 5.662, 24.395], [-0.164, 4.618, 21.483], [-3.795, 6.717, 22.991], [-3.792, 8.825, 24.391], [-1.989, 7.752, 21.49], [-0.162, 6.714, 22.964], [-0.169, 8.815, 24.381], [1.652, 7.76, 21.48], [-1.98, 9.864, 22.947], [-1.978, 11.96, 24.371], [-0.16, 10.903, 21.469], [0.005, -0.008, 18.42], [-0.822, 3.407, 18.432], [-3.344, 0.978, 18.428], [-5.886, -1.451, 18.431], [-8.396, -3.877, 18.44], [-1.677, 6.795, 18.448], [-4.178, 4.364, 18.458], [-6.697, 1.92, 18.443], [-9.22, -0.482, 18.428], [-2.532, 10.174, 18.427], [-5.05, 7.75, 18.458], [-7.544, 5.302, 18.453], [-10.058, 2.89, 18.428], [-9.502, 4.841, 15.671], [-10.341, -4.357, 15.671], [-1.956, -0.484, 15.671], [-4.472, 9.682, 15.671], [-6.987, 7.261, 15.671], [-0.28, 5.325, 15.671], [-2.795, 2.904, 15.671], [-5.31, 0.484, 15.671], [-7.825, -1.936, 15.671], [-1.118, 8.713, 15.671], [-3.633, 6.293, 15.671], [-6.149, 3.873, 15.671], [-8.664, 1.452, 15.671], [-8.105, 3.388, 12.831], [-8.943, 6.777, 12.831], [-0.559, 10.65, 12.831], [-3.074, 8.229, 12.831], [-5.59, 5.809, 12.831], [-9.782, -2.42, 12.831], [-1.397, 1.452, 12.831], [-3.913, -0.968, 12.831], [-6.428, -3.388, 12.831], [-10.62, 0.968, 12.831], [-2.236, 4.841, 12.831], [-4.751, 2.42, 12.831], [-7.266, 0.0, 12.831], [-6.708, 1.936, 9.934], [-7.546, 5.325, 9.934], [-10.061, 2.904, 9.934], [-1.677, 6.777, 9.934], [-4.192, 4.357, 9.934], [-8.384, -3.873, 9.934], [0.0, 0.0, 9.934], [-2.515, 10.166, 9.934], [-5.031, 7.745, 9.934], [-9.223, -0.484, 9.934], [-0.838, 3.388, 9.934], [-3.354, 0.968, 9.934], [-5.869, -1.452, 9.934], [-5.31, 0.484, 7.225], [-6.149, 3.873, 7.225], [-8.664, 1.452, 7.225], [-0.28, 5.325, 7.225], [-2.795, 2.904, 7.225], [-6.987, 7.261, 7.225], [-9.502, 4.841, 7.225], [-1.118, 8.713, 7.225], [-3.633, 6.293, 7.225], [-7.825, -1.936, 7.225], [-10.341, -4.357, 7.225], [-1.956, -0.484, 7.225], [-4.472, 9.682, 7.225]]}}], "notes_on_the_results": {"notes": ["in the slab's own method the sheet's conduction edge lies at +0.06 eV from the Fermi level, so with 0.1 eV of smearing electrons enter that band and hold the Fermi level there; the electron barrier uses HSE06's edge with its spin–orbit shift, which lies at +0.19 eV from that one"]}, "run_times": ["starting structure from the learned potential PET-MAD, 2 runs (88 to 101 atoms): 26 s each on 16 vCPUs (Intel Xeon).", "r²SCAN+rVV10 relaxation in our DFT code (88 atoms): 503 s on 16 vCPUs (AMD EPYC).", "r²SCAN+rVV10 single point in our DFT code, 2 runs (88 to 101 atoms): 95 to 190 s each on 60 vCPUs (AMD EPYC, Intel Xeon).", "r²SCAN+rVV10 single points on the whole and its two parts in our DFT code (88 atoms): 330 s on 16 vCPUs (Intel Xeon).", "r²SCAN+rVV10 relaxation in our DFT code (101 atoms): 429 s on 60 vCPUs (AMD EPYC).", "r²SCAN+rVV10 single points on the whole and its two parts in our DFT code (101 atoms): 279 s on 60 vCPUs (AMD EPYC)."]}